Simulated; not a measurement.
{"step": "Mo(acac)* + H* → Mo* + Hacac*", "abbreviations": {"Hacac": "acetylacetone (enol), C5H8O2", "acac": "acetylacetonate, C5H7O2"}, "face": "Mo(111)", "about": "Part of a network of reactions for the thermal atomic layer deposition of Mo on itself. The slab was cut from the crystal at rev-vdW-DF2's lattice (a = 3.149 Å), and is 9.7 Å thick, with its lowest 50% of atoms held. In rev-vdW-DF2 its surface energy is 8% above that of the lowest face that was tried, (110). In rev-vdW-DF2's tests of this slab with Cl, CO and an adatom, a finer k-mesh than the energies' moved an energy of adsorption by up to 0.03 eV (1.5%), a wider cell (where the site was the same) by 0.010 eV (0.6%), and more held layers by 0.06 eV (3.7%), where the percentages are of those energies' mean size.", "method": "Plane-wave PAW DFT in our DFT code. rev-vdW-DF2 made the structures and vibrations, from starts that learned potentials proposed, and r²SCAN+rVV10, optB88-vdW and RPBE are single points on those structures. optB88-vdW is close kin to rev-vdW-DF2, so their agreement shows little, and RPBE has no dispersion, so it binds large fragments too weakly. A star marks what is adsorbed. Each fragment is alone in its cell on a clean face, where a film that grows is crowded and rough. Energies are electronic, with no zero-point energy unless they say so. The slab is Mo84, with its lowest 42 atoms held, in a cell of 1.20 nm² by 27.5 Å, with a dipole correction. Its k-mesh is 2×2 shifted for structures and 3×3 shifted for energies, which are extrapolated from a Gaussian smearing of 0.2 eV. Each energy had a search for lower electronic states. rev-vdW-DF2's also tested for a magnet, and the other methods have spin only where it found one. Wavenumbers are with the slab held still, so by the reduced mass the stretch of a bond to one of its atoms is too low, by up to about half where that atom is much the lighter. Reactants and products are each at their lowest found, and apart, from runs that aren't among those timed here. Atoms count as bonded within 1.22 times the sum of their covalent radii plus 0.1 Å, and hollows of different stacking aren't told apart.", "search": "The learned potential PET-MAD began 64 scans, and refined the lowest, which it also tried at 24 other places. Another learned potential climbed from 32 copies of the lowest tops. DFT tried 2 of the lowest paths, and a lower one may exist. Moves between sites and conformers are taken to be faster than the step. One calculator jumped between all these structures, which is the likely cause of any warning on its trajectory's energy.", "known_errors": ["Against 15 barriers of small molecules on Ru, Rh, Ir and NiAl, derived from measurements (three are those of functionals that match molecular beams, one of them RPBE), the mean absolute error was 0.41 eV (46% of the mean size) in rev-vdW-DF2, 0.50 (55%) in r²SCAN+rVV10, 0.35 (39%) in optB88-vdW and 0.16 (18%) in RPBE. On average rev-vdW-DF2 put the 7 from the gas 0.56 eV (77%) too low, the 5 splittings on the surface 0.29 eV (31%) too low and the 3 recombinations 0.28 eV (22%) too high. In rev-vdW-DF2, 29 differences between them of over 0.2 eV (0.87 on average) were 58% off, and 86% had the right sign. So rev-vdW-DF2 missed our pass mark (0.2 eV and 25%, with differences under 50% off and 85% right in sign). RPBE met it. Trends between faces are barely tested. No measured case had a halogen, a precursor or a large ligand, or was on Mo or a silicide.", "In all 26 whole reactions that were checked against tabulated enthalpies (of metal halides, carbonyls and RuO₄), all four methods put the way from the gaseous precursor to the film too far uphill, by a mean 1.6 to 1.9 eV a molecule (47% to 57% of the mean size). Their spread doesn't show this error, and how it's shared among the steps is unknown.", "A random 162 steps were searched again on PET-MAD alone, about three times as hard and from another seed. In rev-vdW-DF2 its top was over 0.1 eV lower (about 14% of a typical barrier) in 24, and that much higher in 11. Only 10 of the lower ones were converged saddles that lead to the products, and those were at most 0.5 eV lower.", "As a test of the program alone, VASP made r²SCAN+rVV10 single points on the same structures for 1099 steps of smaller fragments without spin. Its barriers differed from our DFT code's by a mean 0.004 eV (0.6% of their mean size), and by at most 0.03."], "outcome": "The top is a saddle that was converged on DFT's forces, with a negative curvature along its mode. DFT relaxations from its two sides gave the structures before and after it. Those could stop at 0.05 eV/Å, so either may be a shelf and no true minimum. It's the highest point of a path of several stages, not all of which DFT followed.", "top_above_the_reactants_eV": {"rev-vdW-DF2": 2.19, "r²SCAN+rVV10": 2.41, "optB88-vdW": 2.2, "RPBE": 2.06, "range": "0.35 eV, 16% of their mean size (0.22 eV without RPBE)"}, "reaction_energy_eV": {"rev-vdW-DF2": 1.01, "r²SCAN+rVV10": 1.12, "optB88-vdW": 0.97, "RPBE": 0.95, "range": "0.17 eV, 17% of their mean size (0.15 eV without RPBE)", "signs": "agree"}, "rates": {"about": "By transition-state theory, at kT/h over the highest in free energy of the top and the two sides, with no tunnelling, diffusion or count of equivalent paths. Where two fragments meet, a constant is per site, and is to be multiplied by both coverages. The adsorbate's atoms vibrate harmonically on a rigid slab, with imaginary modes and those under 50 cm⁻¹ raised to that, which understates the entropy of what is loosely bound.", "°C": [200, 300, 400], "forward": {"rev-vdW-DF2_zero_point_change_to_the_top_eV": -0.08, "rev-vdW-DF2_prefactor_over_the_top_at_300_°C_per_s": "2.6e+13", "log10_rate_constant_per_s": {"rev-vdW-DF2": [-9.1, -5.1, -2.3], "r²SCAN+rVV10": [-11.4, -7.0, -3.9], "optB88-vdW": [-9.2, -5.2, -2.3], "RPBE": [-7.8, -4.0, -1.3], "range": [3.6, 3.0, 2.6], "range_without_RPBE": [2.3, 1.9, 1.6]}}, "backward": {"rev-vdW-DF2_zero_point_change_to_the_top_eV": -0.2, "rev-vdW-DF2_prefactor_over_the_top_at_300_°C_per_s": "2.4e+13", "log10_rate_constant_per_s": {"rev-vdW-DF2": [2.9, 4.8, 6.1], "r²SCAN+rVV10": [1.7, 3.8, 5.3], "optB88-vdW": [2.4, 4.4, 5.8], "RPBE": [3.6, 5.4, 6.6], "range": [1.9, 1.6, 1.3], "range_without_RPBE": [1.2, 1.0, 0.8]}}}, "in_rev-vdW-DF2": {"apart": {"Mo(acac)*": "Mo to 7 Mo; C to 1 Mo (×2); O to 1 Mo (×2); C to 2 Mo", "H*": "H to 2 Mo", "Mo*": "Mo to 7 Mo", "Hacac*": "C to 2 Mo (×2); O to 1 Mo (×2); C to 1 Mo"}, "along_the_path": {"before": {"eV_against_the_top_on_the_structures_mesh": -1.54, "parting_Mo1–C8_Å": 2.36, "forming_O15–H16_Å": 4.01, "bonded": "Mo to 7 Mo; O to 2 Mo; C to 1 Mo (×2); O to 1 Mo; H to 2 Mo"}, "top": {"eV_against_the_top_on_the_structures_mesh": 0.0, "parting_Mo1–C8_Å": 2.3, "forming_O15–H16_Å": 1.35, "bonded": "Mo to 7 Mo; O to 2 Mo; C to 1 Mo; O to 1 Mo; H to 1 Mo"}, "after": {"eV_against_the_top_on_the_structures_mesh": -0.56, "parting_Mo1–C8_Å": 2.31, "forming_O15–H16_Å": 0.98, "bonded": "Mo to 7 Mo; O to 2 Mo; C to 1 Mo; O to 1 Mo"}}, "at_the_top": {"bonds_to_the_slab_Å": {"Mo1–Mo(s)": [2.45, 2.64, 2.71, 2.75, 2.94, 3.03, 3.06], "O7–Mo(s)": [2.13, 2.16], "C10–Mo(s)": [2.18], "O15–Mo(s)": [2.16], "H16–Mo(s)": [1.97]}, "own_bonds_Å": {"Mo1–C6": 2.63, "C2–C6": 1.5, "C6–O7": 1.36, "Mo1–C8": 2.3, "C6–C8": 1.42, "C8–C10": 1.48, "C10–C11": 1.51, "C10–O15": 1.4}, "bader_charge_e": -1.25, "bader_charges_e": {"Mo1": 0.18, "C2": -0.01, "C6": 0.44, "O7": -1.17, "C8": -0.19, "C10": 0.3, "C11": 0.03, "O15": -0.98}, "work_function_eV": {"clean": 4.27, "with_it": 4.0}, "d_band_centre_of_the_bonded_atoms_when_clean_eV": -0.16, "largest_move_of_a_slab_atom_Å": 0.25, "wavenumbers_cm-1": "1352i 72 86 102 129 144 154 168 194 196 205 243 252 294 312 347 379 419 476 521 540 580 692 818 857 942 971 982 1005 1096 1143 1170 1203 1232 1335 1350 1367 1382 1416 1422 1448 2718 2890 2905 2931 2960 3006 3027", "structure_Å": "Mo1 0.00 0.00 0.87; C2 -2.69 -1.29 2.74; H3 -1.88 -1.70 3.35; H4 -3.59 -1.15 3.37; H5 -3.02 -2.05 1.98; C6 -2.32 0.03 2.12; O7 -3.30 0.61 1.37; C8 -1.27 0.85 2.60; H9 -0.69 0.48 3.46; C10 -1.30 2.30 2.31; C11 -2.36 3.16 2.95; H12 -2.23 3.17 4.05; H13 -3.36 2.76 2.73; H14 -2.31 4.19 2.58; O15 -0.05 2.95 2.24; H16 0.79 2.24 1.46; Mo(s) 0.06 0.05 -1.58; Mo(s) 1.78 1.96 -0.66; Mo(s) -2.47 0.54 -0.63; Mo(s) 0.93 -2.43 -0.68; Mo(s) -1.55 -1.99 0.10; Mo(s) -0.71 2.53 0.23; Mo(s) 2.59 -0.49 0.08; Mo(s) -4.98 0.96 0.09"}}, "run_times": ["a search for a fragment's poses with the learned potential PET-MAD (99 atoms): 2,124 s on 16 vCPUs (Intel Xeon).", "a search for a step's saddles with the learned potential PET-MAD (100 atoms): 5,971 s on 16 vCPUs (AMD EPYC).", "rev-vdW-DF2 search for a saddle and its ends in our DFT code, with the learned potential PET-MAD choosing the steps (100 atoms): 9,365 s on 16 vCPUs (Intel Xeon).", "rev-vdW-DF2 relaxation of a slab in our DFT code (84 atoms): 71 s on 16 vCPUs (Intel Xeon).", "rev-vdW-DF2 single point on a slab in our DFT code, with a search for lower electronic states, 3 runs (84 to 100 atoms): 73 to 791 s each on 16 vCPUs (AMD EPYC, Intel Xeon).", "r²SCAN+rVV10 single point on a slab in our DFT code, with a search for lower electronic states, 2 runs (84 to 100 atoms): 220 to 488 s each on 16 vCPUs (AMD EPYC).", "optB88-vdW single point on a slab in our DFT code, with a search for lower electronic states, 2 runs (84 to 100 atoms): 70 to 140 s each on 16 vCPUs (AMD EPYC, Intel Xeon).", "RPBE single point on a slab in our DFT code, with a search for lower electronic states, 2 runs (84 to 100 atoms): 80 to 136 s each on 16 vCPUs (AMD EPYC).", "searches for saddles and their ends with a learned potential, and not DFT (100 atoms): 31 s on one shared H100.", "rev-vdW-DF2 force constants of an adsorbate by finite differences in our DFT code, 3 runs (100 atoms): 1,960 to 3,115 s each on 16 vCPUs (Intel Xeon)."]}